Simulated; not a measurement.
{"formula": "V2MoSi6", "space_group": "C222", "property": "plasma frequency and Fermi velocity", "method": {"name": "r²SCAN", "program": "The DFT code and BoltzTraP2 26.3.1", "known_error": "In our tests on 28 metals, its plasma frequencies missed the measured ones by 13% in the median and were mostly too high, most of all in the magnets Fe and FeSn, at 1.7 and 2.6 times the measured."}, "notes": ["BoltzTraP2 interpolated the bands from 415 irreducible k-points. The sums over the Fermi surface are at 300 K, without spin–orbit coupling. The plasma frequency is Drude's, unscreened. All electrons are taken to have one mean free path λ, which isn't calculated. Correlations that make electrons heavier are left out.", "These are the figures of the magnetic order that is given, and can change much with that order."], "caution": "The crystal's structure or ground state is in some doubt; see the notes after the results.", "structure": {"cell": {"a": 4.573, "b": 7.904, "c": 6.371}, "sites": [["V", "4k", 0.25, 0.25, 0.6668], ["Mo", "2a", 0, 0, 0], ["Si", "4g", 0, 0.336, 0], ["Si", "8l", 0.24, 0.4176, 0.3375]], "relaxed_in": "r²SCAN", "starting_structure": "a calculated one, made by putting other elements into a structure from the Materials Project or the Crystallography Open Database and relaxing it with the learned potential PET-OMat"}, "values": {"plasma_frequency_eV": 2.18, "rms_fermi_velocity_1e5_m_per_s": 2.5, "resistivity_times_mean_free_path_1e-16_ohm_m2": 30.5, "lowest_plasma_frequency_eV": 1.61, "highest_plasma_frequency_eV": 2.93, "resistivity_times_mean_free_path_along_best_axis_1e-16_ohm_m2": 19.7, "resistivity_times_mean_free_path_along_worst_axis_1e-16_ohm_m2": 48.7}, "ground_state": {"method": "r²SCAN", "program": "dft", "energy_above_hull_meV_per_atom": 12, "magnetic_order": "antiferromagnetic", "kind_of_order_is_decided_in_this_method": false}, "notes_on_the_results": {"notes": ["The plasma frequency is 2.93 eV along c, 1.75 along a and 1.61 along b, with a root mean square of 2.18. On their own k-mesh, these sums have 0.37 states per eV and atom at the Fermi level.", "The resistivity times λ is 19.7 × 10⁻¹⁶ Ω m² along c, 37.0 along a and 48.7 along b, with a harmonic mean of 30.5.", "The remaining notes are on the crystal's structure and ground state.", "The magnetic order is undecided, since the lowest states are too close to rank with confidence. Only some starts reach its moments, and DFT often gives such a metal moments that the real one lacks, so this one's may not be real."]}, "run_times": {"this_property": ["r²SCAN single point with band energies, 5 runs (18 atoms, 384 k-points, spin-polarised): from 36 s (bands at 72 k-points) to 81 s (bands at 415 k-points) on 16 vCPUs (AMD EPYC), summing to 5.3 min.", "BoltzTraP2, band interpolation and Boltzmann transport, 3 runs (18 atoms, 12 bands): from 4 s (72 irreducible k-points) to 4 s (415 irreducible k-points) on 4 vCPUs (Intel Xeon), summing to 12 s.", "Together these used 86 vCPU-minutes."]}}